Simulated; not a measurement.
{"formula": "Y2S3", "space_group": "P2_1/m", "property": "orbital make-up of the electronic states", "method": {"name": "r²SCAN, with Löwdin's projections of the states", "program": "our DFT code", "known_error": "In our tests on 61 crystals, our DFT code and VASP agreed within 0.05 eV on a centre and 1 point on a share nine times in ten, but another choice of orbitals often changes a share by 10 to 60% of itself, and typically moves a centre by 0.1 eV, or by 0.3 for an early metal's d and 0.7 for a metal's p."}, "notes": ["Our DFT code projects the states on free atoms' orbitals, made orthogonal by Löwdin's method, and our own script averages over energy, so counts and shares are approximate.", "A shell's centre is the mean energy of the middle 80% of its filled states, over all its element's atoms, and its marks are the means around their 10% and 90% points. Its count includes its share of the bonds, so a formally empty shell has one too.", "Energies are from the valence-band top, and states are counted down to −17 eV. A shell may have gaps between its marks, so its centre is a mean and needn't be a level. Weight in a distant band can pull a mark far out, and the centre too.", "The shares of the highest filled and the lowest empty state are means over any states that are degenerate with them. Those within 0.3 eV can differ, since a flatter band nearby can outweigh that state.", "The rest of the states lies in shells that aren't named, such as most elements' outer s, or in no orbital, as between the atoms. Most metals' empty p shells aren't projected on, so their neighbours' counts and shares take in part of that weight.", "The d shell of Y is wide enough to take in part of the neighbours' states, so its weight in the filled states can be too high.", "The remaining notes are on the crystal's structure and ground state.", "A real form can lie above another if it is made at high pressure or temperature. DFT can also misrank two forms, as r²SCAN puts rutile above anatase, and hcp Co above bcc.", "The gap in r²SCAN is typically 20 to 30% too narrow, by our tests."], "caution": "The crystal's structure or ground state is in some doubt; see the notes after the results.", "values": {"filled_shells": {"Y 4d": {"electrons_per_atom": 1.7, "centre_eV": null, "lower_mark_eV": null, "upper_mark_eV": -1.2}, "S 3p": {"electrons_per_atom": 4.8, "centre_eV": -2.1, "lower_mark_eV": -3.5, "upper_mark_eV": -0.8}}, "shares_within_0.3_eV_of_the_valence_band_top_percent": {"S 3p": 92, "Y 4d": 6, "the rest": 3}, "shares_within_0.3_eV_of_the_conduction_band_bottom_percent": {"Y 4d": 82, "S 3p": 9, "the rest": 9}, "shares_of_the_highest_filled_state_percent": {"S 3p": 95, "Y 4d": 3, "the rest": 3}, "shares_of_the_lowest_empty_state_percent": {"Y 4d": 80, "S 3p": 8, "the rest": 12}}, "structure": {"cell": {"a": 10.201, "b": 4.033, "c": 17.646, "beta": 98.63}, "sites": [["Y", "2e", 0.013, 0.25, 0.101], ["Y", "2e", 0.3112, 0.25, 0.4798], ["Y", "2e", 0.3126, 0.25, 0.7796], ["Y", "2e", 0.3757, 0.25, 0.0699], ["Y", "2e", 0.6702, 0.25, 0.7185], ["Y", "2e", 0.9513, 0.25, 0.3852], ["S", "2e", 0.1323, 0.25, 0.9687], ["S", "2e", 0.1816, 0.25, 0.3184], ["S", "2e", 0.2306, 0.25, 0.6273], ["S", "2e", 0.4484, 0.25, 0.9248], ["S", "2e", 0.4928, 0.25, 0.2319], ["S", "2e", 0.5491, 0.25, 0.5757], ["S", "2e", 0.7897, 0.25, 0.8687], ["S", "2e", 0.8619, 0.25, 0.2177], ["S", "2e", 0.8844, 0.25, 0.5327]], "relaxed_in": "r²SCAN", "starting_structure": "a measured one from the Crystallography Open Database"}, "ground_state": {"method": "r²SCAN", "program": "our DFT code", "energy_above_hull_meV_per_atom": 9, "magnetic_order": "none"}, "notes_on_the_results": {"notes": ["Part of Y 4d lies far down, among the s bands, which pull its lower mark down to −11.7 eV, and can pull its centre too, which comes out at −3.42 eV, so neither is given as a value.", "The remaining notes are on the crystal's structure and ground state.", "The crystal lies 9 meV per atom above another structure of this formula, one built by analogy with a form of Tm₂S₃, in space group Ia-3."]}, "run_times": {"this_property": ["Our DFT code, r²SCAN single point with density of states (30 atoms, 54 k-points, 336-point k-mesh for the density of states): 1.7 min on 16 vCPUs (AMD EPYC)."]}}